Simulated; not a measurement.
{"formula": "CdZn4O5", "space_group": "I-4m2", "property": "surface energy and band edges", "of": {"face": "(1 0 1)", "terminations": ["Zn, with O at 0.15 Å, Zn at 0.61 Å, O at 0.76 Å and Cd at 1.27 Å beneath it as cut", "O, with Zn at 0.15 Å, O at 0.61 Å, Zn at 0.77 Å and O at 1.22 Å beneath it as cut"]}, "method": {"name": "r²SCAN on a slab", "program": "dft"}, "notes": ["The cut breaks 10.3 Zn–O (1.97 to 1.98 Å) and 2.6 Cd–O (2.18 Å) bonds per nm², for the two new faces together.", "The slab's two sides differ, so its energy and stress are their means, and any pair of numbers is in the order of the terminations.", "The slab is bare and stoichiometric. A learned potential (PET-OMat) chose its cut.", "The remaining notes are on the crystal's structure and ground state.", "The gap of an oxide of Zn, Cd, In or tetravalent Sn in r²SCAN is often half the real one."], "caution": "Some of these results are doubtful; see the notes after them.", "structure": {"cell": {"a": 3.276, "c": 23.46}, "sites": [["Cd", "2a", 0, 0, 0], ["Zn", "4e", 0, 0, 0.2028], ["Zn", "4e", 0, 0, 0.3914], ["O", "2c", 0, 0.5, 0.25], ["O", "4f", 0, 0.5, 0.0615], ["O", "4f", 0, 0.5, 0.6557]], "relaxed_in": "r²SCAN", "starting_structure": "a calculated one, made by putting other elements into a structure from the Materials Project or the Crystallography Open Database and relaxing it with the learned potential PET-OMat", "slab": {"atoms": 60, "thickness_A": 19.5, "surface_cell": {"a": 3.28, "b": 11.96, "gamma": 97.9}}}, "values": {"mean_surface_energy_J_per_m2": null, "ionisation_energy_eV": null, "electron_affinity_eV": null}, "ground_state": {"method": "r²SCAN", "program": "dft", "energy_above_hull_meV_per_atom": 38, "magnetic_order": "none"}, "notes_on_the_results": {"notes": ["As cut, the slab seems to have an electric field inside, from a polar cut or from charge that passes between its sides, and it wasn't relaxed. Another termination of this face needn't have one. Such a field tilts a slab's levels, and makes its energy depend on its thickness. So its figures are unreliable, and none is given as a value."], "on_the_method": {"known_error": "None applies, since it gives no value."}}, "run_times": {"this_property": ["The learned potential PET-OMat, first guess at the structure, which DFT may not use (10 atoms): 8 s on 4 vCPUs (AMD EPYC).", "The learned potential PET-OMat, screening and relaxations of candidate slabs, 4 runs (at most 128 atoms): from 80 s (1 face) to 5.9 min (14 faces) on 16 vCPUs (Intel Xeon), summing to 11 min.", "r²SCAN relaxation in a fixed cell, 4 runs (cell with vacuum): from 42 s (70 atoms, 7 k-points, 4 steps) to 2.8 min (110 atoms, 10 k-points, 5 steps) on 16 vCPUs (AMD EPYC), summing to 6.6 min.", "r²SCAN single point, 17 runs: from 15 s (10 atoms, 378 k-points) to 3.9 min (60 atoms, 85 k-points, cell with vacuum) on 16 vCPUs (AMD EPYC), summing to 28 min.", "r²SCAN single point, 3 runs (10 atoms): from 25 s (294 k-points) to 45 s (324 k-points) on 4 vCPUs (AMD EPYC), summing to 1.8 min.", "r²SCAN single point with band energies, 2 runs (110 atoms, cell with vacuum): 4.3 min (14 k-points, bands at 18 k-points) and 4.4 min (18 k-points, bands at 16 k-points) on 16 vCPUs (AMD EPYC).", "r²SCAN single point with band energies, 2 runs (10 atoms, bands at 1 k-point): 11 s (144 k-points) and 11 s (243 k-points) on 4 vCPUs (AMD EPYC).", "HSE06 single point (10 atoms, 144 k-points): 14 s on 16 vCPUs (AMD EPYC).", "HSE06 single point, 2 runs (70 atoms, cell with vacuum): 70 min (5 k-points) and 1.8 h (4 k-points) on 16 vCPUs (AMD EPYC).", "Together these used 62 vCPU-hours.", "These runs were for 6 cuts of its faces together."]}}